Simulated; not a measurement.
{"formula": "CoIrCl6", "space_group": "P1", "property": "band gap", "method": {"name": "HSE06, without phonons or spin–orbit coupling", "program": "dft", "known_error": "In our tests on 44 magnetic insulators of 3d metals, HSE06 missed the measured gap, mostly an edge of absorption, by 0.7 eV on average, and was usually too wide."}, "notes": ["The least direct gap is taken within one spin.", "HSE06's band edges were sought on its k-mesh, at points where the ground state's bands lie at or near their edges, and where its own levels pointed to a narrower gap. So a place that symmetry doesn't fix is usually taken from those bands, and is only rough.", "HSE06 can hold up moments and open a false gap in a compound that is really a metal, as many with one d electron or a mixed valence are.", "HSE06 with spin–orbit coupling isn't set up here for magnets.", "Spin–orbit coupling, which is left out, may change this gap.", "An atomic sphere holds only a third to three quarters of a 4d or 5d ion's spin.", "Coordinates of k are in the reciprocal axes of the conventional cell.", "The remaining notes are on the crystal's structure and ground state.", "The magnetic orders were compared without spin–orbit coupling, which is strong on Ir, and can change which is lowest.", "r²SCAN+U+rVV10 can choose the wrong magnetic order, or give one to a crystal that really has none.", "With a U, an order of the d orbitals can distort a crystal far more than it really does."], "caution": "Some of these results are doubtful; see the notes after them.", "values": {"band_gap_eV": 0.95, "gap_type": "indirect, but nearly direct", "valence_top_at": "near k = (0.19, 0.62, 0.25)", "conduction_bottom_at": "near k = (0.27, 0.2, −0.23)", "least_direct_gap_eV": 0.96, "least_direct_gap_at": "near k = (0.29, 0.23, −0.23)", "band_gap_with_spin_orbit_eV": null, "sizes_of_the_largest_moments_within_atomic_spheres_μB": {"Co": 2.66, "Ir": 0.57}}, "structure": {"cell": {"a": 5.969, "b": 6.014, "c": 6.053, "alpha": 60.24, "beta": 70.38, "gamma": 80.52}, "sites": [["Co", "1a", 0, 0, 0], ["Ir", "1a", 0.9998, 0.6659, 0.6653], ["Cl", "1a", 0.2348, 0.6745, 0.8991], ["Cl", "1a", 0.2369, 0.3444, 0.5969], ["Cl", "1a", 0.2387, 0.9739, 0.2672], ["Cl", "1a", 0.7602, 0.3461, 0.0543], ["Cl", "1a", 0.7638, 0.6771, 0.4241], ["Cl", "1a", 0.7644, 0.9793, 0.7512]], "relaxed_in": "r²SCAN+U+rVV10 (U = 2.3 eV on Co)", "starting_structure": "a calculated one from the Open Quantum Materials Database"}, "ground_state": {"method": "r²SCAN+U+rVV10", "program": "dft", "energy_above_hull_meV_per_atom": 0, "band_gap_eV": 0.0, "band_gap_with_spin_orbit_eV": 0.0, "magnetic_order": "ferrimagnetic"}, "notes_on_the_results": {"notes": ["Both edges belong to the majority spin.", "HSE06's state is the lower of two that were found with the d or f orbitals filled differently, by 2 meV per atom.", "The structure was relaxed as a metal's, since r²SCAN+U+rVV10 leaves it no gap.", "The remaining notes are on the crystal's structure and ground state.", "The crystal's structure is within 0.1 Å of space group C2.", "The crystal's relaxation began in space group C2 with 8 atoms in the primitive cell, and didn't keep that symmetry.", "The crystal comes out as a metal with its U, which suits insulators: a U favours moments, and an order of charges or orbitals that would open a gap can be missed.", "Spin–orbit coupling takes the ground state's density of states at the Fermi level from 0.60 to 0.34 per eV per atom. So large a change may come from a sharp peak, and is then unreliable."]}, "run_times": {"this_property": ["HSE06 single point with band energies, 4 runs (8 atoms, 100 k-points, spin-polarised): from 71 s (bands at 19 k-points) to 6.2 min (bands at 14 k-points) on 16 vCPUs, summing to 11 min.", "PBEsol+U single point, 6 runs (8 atoms, 3×3×3 k-mesh, spin-polarised): 11 to 16 s each on 4 vCPUs (Intel Xeon), summing to 79 s.", "PBEsol+U search for the lowest filling of the orbitals (8 atoms, 3×3×3 k-mesh, spin-polarised, light settings): 3.1 min on 4 vCPUs (Intel Xeon).", "Together these used 3.2 vCPU-hours."]}}